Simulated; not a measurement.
{"formula": "CuSn4", "space_group": "P4/mmm", "property": "plasma frequency and Fermi velocity", "method": {"name": "r²SCAN", "program": "The DFT code and BoltzTraP2 26.3.1", "known_error": "In our tests on 28 metals, its plasma frequencies missed the measured ones by 13% in the median and were mostly too high, most of all in the magnets Fe and FeSn, at 1.7 and 2.6 times the measured."}, "notes": ["BoltzTraP2 interpolated the bands from 990 irreducible k-points. The sums over the Fermi surface are at 300 K, without spin–orbit coupling. The plasma frequency is Drude's, unscreened. All electrons are taken to have one mean free path λ, which isn't calculated. Correlations that make electrons heavier are left out.", "The remaining notes are on the crystal's structure and ground state.", "r²SCAN puts grey tin, the reference for Sn, about 0.1 eV per atom too far below white tin, the metal (against the real difference in Mehl et al., arXiv:2010.07168). So a metal's formation energy can be about 0.1 eV too high for each Sn atom, as our fit to measured intermetallics also finds, with a wide scatter. That changes its energy above the hull only where elemental Sn is a competing phase."], "structure": {"cell": {"a": 4.418, "c": 6.374}, "sites": [["Cu", "1a", 0, 0, 0], ["Sn", "4i", 0, 0.5, 0.2618]], "relaxed_in": "r²SCAN", "starting_structure": "a calculated one from the Alexandria database"}, "values": {"plasma_frequency_eV": 8.72, "rms_fermi_velocity_1e5_m_per_s": 12.4, "resistivity_times_mean_free_path_1e-16_ohm_m2": 8.49, "lowest_plasma_frequency_eV": 8.61, "highest_plasma_frequency_eV": 8.96, "resistivity_times_mean_free_path_along_best_axis_1e-16_ohm_m2": 8.28, "resistivity_times_mean_free_path_along_worst_axis_1e-16_ohm_m2": 8.6}, "ground_state": {"method": "r²SCAN", "program": "dft", "energy_above_hull_meV_per_atom": 129, "magnetic_order": "none"}, "notes_on_the_results": {"notes": ["The plasma frequency is 8.61 eV in the ab plane and 8.96 along c, with a root mean square of 8.72. On their own k-mesh, these sums have 0.47 states per eV and atom at the Fermi level.", "The resistivity times λ is 8.60 × 10⁻¹⁶ Ω m² in the ab plane and 8.28 along c, with a harmonic mean of 8.49.", "The remaining notes are on the crystal's structure and ground state.", "The crystal's relaxation began in space group P4/nbm with 10 atoms in the primitive cell, and ended within 0.03 Å of the higher symmetry of space group P4/mmm."]}, "run_times": {"this_property": ["r²SCAN single point with band energies, 5 runs (5 atoms, 384 k-points): from 18 s (bands at 320 k-points) to 33 s (bands at 168 k-points) on 4 vCPUs (Intel Xeon), summing to 2.2 min.", "r²SCAN single point with band energies, 2 runs (5 atoms, 384 k-points): 4 s (bands at 396 k-points) and 8 s (bands at 990 k-points) on 16 vCPUs (AMD EPYC).", "BoltzTraP2, band interpolation and Boltzmann transport, 4 runs (5 atoms): from 10 s (5 bands, 168 irreducible k-points) to 18 s (6 bands, 990 irreducible k-points) on 4 vCPUs (AMD EPYC), summing to 56 s.", "Together these used 16 vCPU-minutes."]}}